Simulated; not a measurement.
{"formula": "CaGeTe2", "space_group": "R-3m", "property": "spin–orbit splittings at the band edges", "method": {"name": "r²SCAN with spin–orbit coupling", "program": "dft", "known_error": "In our tests on 11 semiconductors with no atom heavier than tellurium, r²SCAN's split-off energies were typically 5% under the measured ones (in Carrier and Wei, arXiv:cond-mat/0403409), while its gaps are usually too narrow, and its spin splittings have had only one test against measurement (Sakano et al., arXiv:1205.3005)."}, "notes": ["The bands, and so the gap, were made self-consistent with spin–orbit coupling, with no atom moved.", "The crystal has an inversion, which with time reversal keeps every level twofold, so no band's spins are split.", "Coordinates of k are in the reciprocal axes of the conventional cell.", "The remaining notes are on the crystal's structure and ground state.", "The gap in r²SCAN+rVV10 is typically 20 to 30% too narrow, by our tests.", "With spin–orbit coupling a gap in r²SCAN+rVV10 is usually too narrow, so it needn't be nearer the real one than the gap without."], "caution": "The crystal's structure or ground state is in some doubt; see the notes after the results.", "structure": {"cell": {"a": 4.345, "c": 21.612}, "sites": [["Ca", "3a", 0, 0, 0], ["Ge", "3b", 0, 0, 0.5], ["Te", "6c", 0, 0, 0.2446]], "relaxed_in": "r²SCAN+rVV10", "starting_structure": "a calculated one from the Alexandria database"}, "values": {"r²SCAN_gap_without_the_coupling_eV": 1.75, "r²SCAN_gap_with_the_coupling_eV": 1.52, "valence_top_at": "zone-boundary point k = (0, 0, 1.5)", "conduction_bottom_at": "zone-boundary point k = (0, 0, 1.5)", "valence_spin_splitting_meV": 0, "valence_spin_splitting_coefficient_α_eV_Å": 0, "conduction_split_off_energy_eV": 0.2, "conduction_spin_splitting_meV": 0, "conduction_spin_splitting_coefficient_α_eV_Å": 0}, "ground_state": {"method": "r²SCAN+rVV10", "program": "dft", "energy_above_hull_meV_per_atom": 101, "magnetic_order": "none"}, "notes_on_the_results": {"notes": ["Without the coupling, the valence edge at the zone-boundary point k = (0, 0, 1.5) has three levels within 595 meV. With it, the second pair of levels there lies 435 meV lower than the first, and the third 1.12 eV lower. The closest fit to one threefold level has a split-off energy of 796 meV. That doesn't count as a value, since levels so far apart may be unrelated, and fit by chance.", "Without the coupling, the conduction edge at the zone-boundary point k = (0, 0, 1.5) has three levels within 77 meV. With it, the second pair of levels there lies 190 meV higher than the first, and the third 233 meV higher. That fits one threefold level which the crystal field has split, with a split-off energy of 204 meV, though the levels' orbitals weren't examined.", "The remaining notes are on the crystal's structure and ground state.", "Another structure of this formula, one from Alexandria in space group Pm, lies 54 meV per atom below the crystal."]}, "run_times": {"this_property": ["r²SCAN single point, 2 runs (4 atoms): 6 s (108 k-points) and 6 s (392 k-points) on 4 vCPUs (Intel Xeon).", "r²SCAN single point with band energies, 2 runs (4 atoms, 108 k-points): 4 s (bands at 12 k-points) and 9 s (bands at 68 k-points) on 4 vCPUs (Intel Xeon).", "r²SCAN+SOC single point with band energies (4 atoms, 108 k-points, with a search for the band edges over many further k-points): 8 s on 16 vCPUs (Intel Xeon).", "Together these used 3.8 vCPU-minutes."]}}